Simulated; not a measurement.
{"step": "CH3NHCHCH2* → CH3NHCCH2* + H*", "face": "Co(0001)", "about": "Part of a network of reactions for the thermal atomic layer deposition of Co on itself. The slab was cut from the crystal at rev-vdW-DF2's lattice (a = 2.478, c = 4.003 Å), and is 6.0 Å thick, with its lowest 50% of atoms held. It's a magnet in rev-vdW-DF2, with up to 1.7 μB on an atom, and the learned potentials that proposed its structures take no spin. In rev-vdW-DF2's tests of this slab with Cl, CO and an adatom, a finer k-mesh than the energies' moved an energy of adsorption by up to 0.02 eV (1.2%), a wider cell (where the site was the same) by 0.01 eV (0.7%), and more held layers by 0.02 eV (0.9%), where the percentages are of those energies' mean size. r²SCAN+rVV10 makes the clean slab a stronger magnet than rev-vdW-DF2 does (1.80 μB an atom against 1.67), and can stand apart on it: counted from CH₄ and H₂, it puts a C atom 0.67 eV higher, against at most 0.13 on the pure metals without spin.", "method": "Plane-wave PAW DFT in our DFT code. rev-vdW-DF2 made the structures and vibrations, from starts that learned potentials proposed, and r²SCAN+rVV10, optB88-vdW and RPBE are single points on those structures. optB88-vdW is close kin to rev-vdW-DF2, so their agreement shows little, and RPBE has no dispersion, so it binds large fragments too weakly. A star marks what is adsorbed. Each fragment is alone in its cell on a clean face, where a film that grows is crowded and rough. Energies are electronic, with no zero-point energy unless they say so. The slab is Co64, with its lowest 32 atoms held, in a cell of 0.85 nm² by 22.5 Å, with a dipole correction. Its k-mesh is 2×2 shifted for structures and 3×3 shifted for energies, which are extrapolated from a Gaussian smearing of 0.2 eV. Each energy had a search for lower electronic states. rev-vdW-DF2's also tested for a magnet, and the other methods have spin only where it found one. Wavenumbers are with the slab held still, so by the reduced mass the stretch of a bond to one of its atoms is too low, by up to about half where that atom is much the lighter. Reactants and products are each at their lowest found, and apart, from runs that aren't among those timed here. Free molecules and solids were relaxed in rev-vdW-DF2 too, in cells and meshes of their own, and each method has one cutoff for them and the slab. Atoms count as bonded within 1.22 times the sum of their covalent radii plus 0.1 Å, and hollows of different stacking aren't told apart.", "search": "The learned potential PET-MAD began 18 scans and 40 guesses with the bonds half made, and refined the lowest, which it also tried at 24 other places. Another learned potential climbed from 32 copies of the lowest tops. DFT tried 3 of the lowest paths, and a lower one may exist. Moves between sites and conformers are taken to be faster than the step. One calculator jumped between all these structures, which is the likely cause of any warning on its trajectory's energy.", "known_errors": ["Against 15 barriers of small molecules on Ru, Rh, Ir and NiAl, derived from measurements (three are those of functionals that match molecular beams, one of them RPBE), the mean absolute error was 0.41 eV (46% of the mean size) in rev-vdW-DF2, 0.50 (55%) in r²SCAN+rVV10, 0.35 (39%) in optB88-vdW and 0.16 (18%) in RPBE. On average rev-vdW-DF2 put the 7 from the gas 0.56 eV (77%) too low, the 5 splittings on the surface 0.29 eV (31%) too low and the 3 recombinations 0.28 eV (22%) too high. In rev-vdW-DF2, 29 differences between them of over 0.2 eV (0.87 on average) were 58% off, and 86% had the right sign. So rev-vdW-DF2 missed our pass mark (0.2 eV and 25%, with differences under 50% off and 85% right in sign). RPBE met it. Trends between faces are barely tested. No measured case had a halogen, a precursor or a large ligand, or was on Mo or a silicide.", "A random 162 steps were searched again on PET-MAD alone, about three times as hard and from another seed. In rev-vdW-DF2 its top was over 0.1 eV lower (about 14% of a typical barrier) in 24, and that much higher in 11. Only 10 of the lower ones were converged saddles that lead to the products, and those were at most 0.5 eV lower.", "As a test of the program alone, VASP made r²SCAN+rVV10 single points on the same structures for 1099 steps of smaller fragments without spin. Its barriers differed from our DFT code's by a mean 0.004 eV (0.6% of their mean size), and by at most 0.03."], "outcome": "The top is a saddle that was converged on DFT's forces, with a negative curvature along its mode. DFT relaxations from its two sides gave the structures before and after it. Those could stop at 0.05 eV/Å, so either may be a shelf and no true minimum.", "top_above_the_reactants_eV": {"rev-vdW-DF2": 0.49, "r²SCAN+rVV10": 0.55, "optB88-vdW": 0.54, "RPBE": 0.55, "range": "0.06 eV, 11% of their mean size (0.06 eV without RPBE)"}, "top_above_the_free_molecule_eV": {"rev-vdW-DF2": -1.02, "r²SCAN+rVV10": -1.08, "optB88-vdW": -0.87, "RPBE": 0.44, "range": "1.52 eV, 178% of their mean size (0.21 eV without RPBE)", "signs": "differ, but only by RPBE's"}, "reaction_energy_eV": {"rev-vdW-DF2": -0.03, "r²SCAN+rVV10": -0.08, "optB88-vdW": 0.01, "RPBE": 0.0, "range": "0.09 eV, of values near zero (0.09 eV without RPBE)", "signs": "too near zero to tell"}, "rates": {"about": "By transition-state theory, at kT/h over the highest in free energy of the top and the two sides, with no tunnelling, diffusion or count of equivalent paths. Where two fragments meet, a constant is per site, and is to be multiplied by both coverages. The adsorbate's atoms vibrate harmonically on a rigid slab, with imaginary modes and those under 50 cm⁻¹ raised to that, which understates the entropy of what is loosely bound.", "°C": [200, 300, 400], "forward": {"rev-vdW-DF2_zero_point_change_to_the_top_eV": -0.15, "rev-vdW-DF2_prefactor_over_the_top_at_300_°C_per_s": "1.4e+13", "log10_rate_constant_per_s": {"rev-vdW-DF2": [9.4, 10.1, 10.6], "r²SCAN+rVV10": [8.8, 9.6, 10.2], "optB88-vdW": [8.8, 9.7, 10.3], "RPBE": [8.7, 9.6, 10.2], "range": [0.7, 0.5, 0.4], "range_without_RPBE": [0.6, 0.5, 0.4]}}, "backward": {"rev-vdW-DF2_zero_point_change_to_the_top_eV": -0.02, "rev-vdW-DF2_prefactor_over_the_top_at_300_°C_per_s": "1.1e+13", "log10_rate_constant_per_s": {"rev-vdW-DF2": [7.6, 8.6, 9.3], "r²SCAN+rVV10": [6.5, 7.7, 8.5], "optB88-vdW": [7.5, 8.5, 9.2], "RPBE": [7.3, 8.4, 9.1], "range": [1.1, 0.9, 0.8], "range_without_RPBE": [1.1, 0.9, 0.8]}}, "from_the_gas": {"about": "Of an ideal gas that is trapped at every collision, and then either leaves or takes this step, on 15 sites a nm².", "collisions_per_site_and_s_at_10_Pa": [11000.0, 9700.0, 9000.0], "log10_chance_per_collision": {"rev-vdW-DF2": [0.0, 0.0, 0.0], "r²SCAN+rVV10": [0.0, 0.0, 0.0], "optB88-vdW": [0.0, 0.0, 0.0], "RPBE": [-8.8, -8.1, -7.6], "range": [8.8, 8.1, 7.6], "range_without_RPBE": [0.0, 0.0, 0.0]}}}, "in_rev-vdW-DF2": {"apart": {"CH3NHCHCH2*": "C to 3 Co; C to 1 Co; N to 1 Co", "CH3NHCCH2*": "C to 1 Co; C to 2 Co; N to 1 Co", "H*": "H to 3 Co"}, "along_the_path": {"before": {"eV_against_the_top_on_the_structures_mesh": -0.43, "parting_C4–H5_Å": 1.11, "bonded": "C to 1 Co (×2); N to 1 Co"}, "top": {"eV_against_the_top_on_the_structures_mesh": 0.0, "parting_C4–H5_Å": 1.61, "bonded": "C to 1 Co; C to 2 Co; H to 1 Co; N to 1 Co"}, "after": {"eV_against_the_top_on_the_structures_mesh": -0.48, "parting_C4–H5_Å": 2.65, "bonded": "C to 1 Co; C to 3 Co; H to 3 Co; N to 1 Co"}}, "at_the_top": {"bonds_to_the_slab_Å": {"C1–Co(s)": [2.06], "C4–Co(s)": [1.9, 2.06], "H5–Co(s)": [1.53], "N6–Co(s)": [2.07]}, "own_bonds_Å": {"C1–C4": 1.43, "C4–N6": 1.44, "N6–C8": 1.47}, "bader_charge_e": -0.39, "bader_charges_e": {"C1": -0.19, "C4": 0.06, "N6": -1.01, "C8": 0.31}, "work_function_eV": {"clean": 5.21, "with_it": 3.93}, "d_band_centre_of_the_bonded_atoms_when_clean_eV": -1.39, "moment_of_the_cell_μB": {"clean": 106.89, "with_it": 105.15}, "largest_move_of_a_slab_atom_Å": 0.1, "wavenumbers_cm-1": "815i 83 116 193 211 243 280 320 338 460 480 610 659 723 853 868 995 1057 1106 1116 1267 1378 1395 1409 1433 1444 1807 2822 2922 2995 3035 3037 3343", "structure_Å": "C1 0.00 0.00 1.95; H2 -1.10 0.13 2.05; H3 0.54 0.60 2.69; C4 0.45 -1.29 1.55; H5 -0.75 -2.37 1.55; N6 1.63 -1.93 2.07; H7 1.43 -2.90 2.34; C8 2.44 -1.25 3.09; H9 2.77 -0.28 2.69; H10 3.33 -1.86 3.28; H11 1.87 -1.09 4.02; Co(s) 0.84 0.08 0.07; Co(s) -0.40 -2.14 0.08; Co(s) 2.15 -2.10 0.07"}}, "notes": ["No barrier was sought between the gas and its adsorbed state."], "run_times": ["a search for a fragment's poses with the learned potential PET-MAD (75 atoms): 361 s on 16 vCPUs (Intel Xeon).", "a search for a step's saddles with the learned potential PET-MAD (75 atoms): 1,011 s on 16 vCPUs (Intel Xeon).", "rev-vdW-DF2 search for a saddle and its ends in our DFT code, with the learned potential PET-MAD choosing the steps, 2 runs (75 atoms): 1,537 to 1,667 s each on 16 vCPUs (Intel Xeon).", "rev-vdW-DF2 relaxation of a slab in our DFT code (64 atoms): 82 s on 16 vCPUs (Intel Xeon).", "rev-vdW-DF2 single point on a slab in our DFT code, with a search for lower electronic states, 3 runs (64 to 75 atoms): 138 to 294 s each on 16 vCPUs (Intel Xeon).", "r²SCAN+rVV10 single point on a slab in our DFT code, with a search for lower electronic states, 2 runs (64 to 75 atoms): 241 to 289 s each on 16 vCPUs (AMD EPYC).", "optB88-vdW single point on a slab in our DFT code, with a search for lower electronic states, 2 runs (64 to 75 atoms): 164 to 277 s each on 16 vCPUs (AMD EPYC, Intel Xeon).", "RPBE single point on a slab in our DFT code, with a search for lower electronic states, 2 runs (64 to 75 atoms): 124 to 210 s each on 16 vCPUs (AMD EPYC).", "searches for saddles and their ends with a learned potential, and not DFT (75 atoms): 18 s on one shared H100.", "rev-vdW-DF2 force constants of an adsorbate by finite differences in our DFT code, 2 runs (75 atoms): 650 to 927 s each on 16 vCPUs (AMD EPYC, Intel Xeon)."]}